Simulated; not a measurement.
{"step": "Ni(CH2CHCH2)2* → Ni(CH2CHCH2)* + CH2CHCH2*", "covered_by": "Si*, 3 in the cell, or 2.6 a nm²", "face": "NiSi(111)", "about": "Part of a network of reactions for the thermal atomic layer deposition of NiSi on itself. The slab was cut from the crystal at rev-vdW-DF2's lattice (a = 5.156, b = 3.364, c = 5.600 Å), and is 8.2 Å thick, with its lowest 57% of atoms held and Ni and Si outermost. In rev-vdW-DF2 it had the lowest surface energy, by only 1 to 3%, of 39 endings of 9 low-index faces that aren't polar, each in its smallest cell, at chemical potentials midway between those of the film's equilibria with its two neighbouring solids. In rev-vdW-DF2's tests of this slab with Cl, CO and an adatom, a finer k-mesh than the energies' moved an energy of adsorption by up to 0.01 eV (0.8%), a wider cell (where the site was the same) by 0.009 eV (0.7%), and more held layers by 0.03 eV (2.3%), where the percentages are of those energies' mean size.", "method": "Plane-wave PAW DFT in our DFT code. rev-vdW-DF2 made the structures and vibrations, from starts that learned potentials proposed, and r²SCAN+rVV10, optB88-vdW and RPBE are single points on those structures. optB88-vdW is close kin to rev-vdW-DF2, so their agreement shows little. RPBE has no dispersion, so it binds large fragments too weakly, to the slab and to each other. A star marks what is adsorbed. Energies are electronic, with no zero-point energy unless they say so. PET-MAD ran with D3 dispersion. The slab is Ni42Si48, with its lowest 51 atoms held, in a cell of 1.16 nm² by 27.5 Å, with a dipole correction. Its k-mesh is 2×2 shifted for structures and 3×3 shifted for energies, which are extrapolated from a Gaussian smearing of 0.2 eV. Each energy had a search for lower electronic states. rev-vdW-DF2's also tested for a magnet, and the other methods have spin only where it found one. In a bond or a structure the slab's atoms are marked (s) and the layer's (l), and z is from the slab's highest atom under the layer alone. Atoms count as bonded within 1.22 times the sum of their covalent radii plus 0.1 Å, and hollows of different stacking aren't told apart. Wavenumbers are with the slab held still, so by the reduced mass the stretch of a bond to one of its atoms is too low, by up to about half where that atom is much the lighter. The layer is held still too, so the stretch of a heavy atom's bond to one of its light atoms can be several times too low. The layer serves as the surface. Its atoms stay near their places in the lowest arrangement found in which all touch the slab, and none of the slab's moves by over about 1.8 Å. Each energy is taken against that layer alone. Whatever the equation names is added to the whole layer. Whether such a layer would form, or last at a process's temperature, isn't tested here. Each reactant and product is at its lowest found, in a cell of its own with the whole layer.", "the_layer_alone_in_rev-vdW-DF2": {"copies_by_their_bonds": {"Si to 2 Ni and 3 Si": 3}}, "search": "The learned potential PET-MAD began 32 scans, and refined the lowest. DFT tried 3 of its lowest paths, and a lower one may exist. Moves between sites are taken to be faster than the step.", "known_errors": ["Against 15 barriers of small molecules on Ru, Rh, Ir and NiAl, derived from measurements (three are those of functionals that match molecular beams, one of them RPBE), the mean absolute error was 0.41 eV (46% of the mean size) in rev-vdW-DF2, 0.50 (55%) in r²SCAN+rVV10, 0.35 (39%) in optB88-vdW and 0.16 (18%) in RPBE. On average rev-vdW-DF2 put the 7 from the gas 0.56 eV (77%) too low, the 5 splittings on the surface 0.29 eV (31%) too low and the 3 recombinations 0.28 eV (22%) too high. In rev-vdW-DF2, 29 differences between them of over 0.2 eV (0.87 on average) were 58% off, and 86% had the right sign. So rev-vdW-DF2 missed our pass mark (0.2 eV and 25%, with differences under 50% off and 85% right in sign). RPBE met it. Trends between faces are barely tested. No measured case had a halogen, a precursor or a large ligand, or was on Mo or a silicide.", "In all 26 whole reactions that were checked against tabulated enthalpies (of metal halides, carbonyls and RuO₄), all four methods put the way from the gaseous precursor to the film too far uphill, by a mean 1.6 to 1.9 eV a molecule (47% to 57% of the mean size). Their spread doesn't show this error, and how it's shared among the steps is unknown.", "That check is of clean faces. Among spectators only two values were checked, water's binding among O on Ru and CO's barrier to burning among O on Rh (with 0.44 of a layer, against the measured 0.5), and the mean absolute error was 0.18 eV (20% of the mean size) in rev-vdW-DF2, 0.33 (37%) in r²SCAN+rVV10, 0.18 (21%) in optB88-vdW and 0.27 (30%) in RPBE. These are too few for a pass.", "A lower arrangement may exist. A fragment that is no step's reactant has seldom had such a start.", "Of 161 random states and tops on covered faces, a search twice as long from another seed found one lower by over 0.1 eV for 29 (18%), by 1.12 eV at most, and only a higher one for 25. It found one for 1 of the 2 that had none.", "In 14 random cases with no spin in the narrower cells, VASP's r²SCAN+rVV10 gave the saddles' heights over their two ends within 0.008 eV of this program's on average (1.0% of their mean size), and 0.04 eV at worst."], "outcome": "The top is a saddle that was converged on DFT's forces, with a negative curvature along its mode. DFT relaxations from its two sides gave the structures before and after it. Those could stop at 0.05 eV/Å, so either may be a shelf and no true minimum.", "top_above_the_reactants_eV": {"covered": {"rev-vdW-DF2": 0.33, "r²SCAN+rVV10": 0.46, "optB88-vdW": 0.24, "RPBE": 0.32, "range": "0.22 eV, 65% of their mean size (0.22 eV without RPBE)"}, "clean": {"rev-vdW-DF2": 0.6, "r²SCAN+rVV10": 0.63, "optB88-vdW": 0.67, "RPBE": 0.82}}, "top_above_the_free_molecule_eV": {"covered": {"rev-vdW-DF2": -1.45, "r²SCAN+rVV10": -1.51, "optB88-vdW": -1.57, "RPBE": -0.11, "range": "1.46 eV, 126% of their mean size (0.12 eV without RPBE)", "signs": "agree"}, "clean": {"rev-vdW-DF2": -2.61, "r²SCAN+rVV10": -2.93, "optB88-vdW": -2.58, "RPBE": -0.97}}, "rise_of_the_top_from_the_clean_face_eV": {"rev-vdW-DF2": 1.15, "r²SCAN+rVV10": 1.41, "optB88-vdW": 1.01, "RPBE": 0.85, "range": "0.56 eV, 51% of their mean size (0.40 eV without RPBE)", "signs": "agree"}, "rates": {"about": "By transition-state theory, at kT/h over the highest in free energy of the top and the two sides, with no tunnelling, diffusion or count of equivalent paths. Where two fragments meet, a constant is per site, and is to be multiplied by both coverages. The adsorbate's atoms vibrate harmonically on a rigid slab, with imaginary modes and those under 50 cm⁻¹ raised to that, which understates the entropy of what is loosely bound. They leave out the layer's own vibrations and the entropy of its arrangements. The products apart have no energy here, so no rise to them is counted.", "°C": [200, 300, 400], "forward": {"rev-vdW-DF2_zero_point_change_to_the_top_eV": -0.01, "rev-vdW-DF2_prefactor_over_the_top_at_300_°C_per_s": "5.5e+12", "log10_rate_constant_per_s": {"rev-vdW-DF2": [9.3, 9.9, 10.4], "r²SCAN+rVV10": [7.9, 8.8, 9.4], "optB88-vdW": [10.2, 10.7, 11.0], "RPBE": [9.4, 10.0, 10.4], "range": [2.3, 1.9, 1.6], "range_without_RPBE": [2.3, 1.9, 1.6]}}, "from_the_gas": {"about": "Of an ideal gas that is trapped at every collision, and then either leaves or takes this step, on 15 sites a nm².", "collisions_per_site_and_s_at_10_Pa": [6800.0, 6200.0, 5700.0], "log10_chance_per_collision": {"rev-vdW-DF2": [0.0, 0.0, 0.0], "r²SCAN+rVV10": [0.0, 0.0, 0.0], "optB88-vdW": [0.0, 0.0, 0.0], "RPBE": [-4.3, -4.3, -4.2], "range": [4.3, 4.3, 4.2], "range_without_RPBE": [0.0, 0.0, 0.0]}}}, "in_rev-vdW-DF2": {"apart": {"Ni(CH2CHCH2)2*": "Ni to 2 Si; C to 1 Si"}, "along_the_path": {"before": {"eV_against_the_top_on_the_structures_mesh": -0.06, "parting_Ni1–C13_Å": 2.25, "bonded": "Ni to 1 Ni and 2 Si; C to 1 Si"}, "top": {"eV_against_the_top_on_the_structures_mesh": 0.0, "parting_Ni1–C13_Å": 2.66, "bonded": "Ni to 1 Ni and 2 Si; C to 1 Si"}, "after": {"eV_against_the_top_on_the_structures_mesh": -0.25, "parting_Ni1–C13_Å": 3.66, "bonded": "Ni to 2 Ni and 2 Si; C to 1 Si"}}, "at_the_top": {"bonds_to_the_slab_Å": {"Ni1–Si(s)": [2.23], "Ni1–Si(l)": [2.33], "Ni1–Ni(s)": [2.49], "C15–Si(l)": [1.94]}, "own_bonds_Å": {"Ni1–C2": 2.19, "Ni1–C5": 2.04, "C2–C5": 1.4, "Ni1–C7": 2.09, "C5–C7": 1.41, "C10–C13": 1.35, "C13–C15": 1.49}, "bader_charge_e": -0.72, "bader_charges_e": {"Ni1": 0.03, "C2": -0.14, "C5": -0.07, "C7": -0.13, "C10": -0.08, "C13": -0.05, "C15": -0.59}, "work_function_eV": {"the_layer_alone": 4.85, "with_it": 4.13}, "wavenumbers_cm-1": "60i 46 79 100 114 138 147 153 175 194 238 269 332 389 409 460 461 656 670 716 720 826 867 882 899 916 966 976 988 997 1065 1168 1209 1226 1276 1376 1382 1406 1448 1490 1580 2951 3012 3018 3041 3045 3051 3063 3110 3132 3133", "structure_Å": "Ni1 0.00 0.00 1.63; C2 -1.47 -1.17 2.75; H3 -2.37 -0.69 3.14; H4 -1.63 -2.01 2.07; C5 -0.24 -1.01 3.39; H6 -0.18 -0.34 4.25; C7 0.97 -1.45 2.79; H8 1.92 -1.20 3.26; H9 0.97 -2.33 2.16; C10 -0.46 2.19 3.27; H11 -1.12 1.71 3.99; H12 -0.91 2.94 2.62; C13 0.87 1.94 3.24; H14 1.30 1.23 3.95; C15 1.82 2.55 2.27; H16 2.86 2.56 2.64; H17 1.53 3.56 1.97; Si(s) 0.61 -0.85 -0.34; Ni(s) -0.85 1.33 -0.29; Si(l) 1.70 1.34 0.76"}}, "run_times": ["a search for a fragment's layers with the learned potential PET-MAD (111 atoms): 1,681 s on 16 vCPUs (AMD EPYC).", "anneals by molecular dynamics, and relaxations with a learned potential, and not DFT (93 atoms): 109 s on one shared H100.", "relaxations with a learned potential, and not DFT (93 atoms): 1 s on one shared H100.", "rev-vdW-DF2 relaxation of a slab in our DFT code, 3 runs (93 atoms): 56 to 82 s each on 16 vCPUs (AMD EPYC, Intel Xeon).", "rev-vdW-DF2 single point on a slab in our DFT code, with a search for lower electronic states, 4 runs (93 to 110 atoms): 30 to 947 s each on 16 vCPUs (AMD EPYC, Intel Xeon).", "a search for a fragment's poses with the learned potential PET-MAD (110 atoms): 1,619 s on 16 vCPUs (AMD EPYC).", "a search for a step's saddles with the learned potential PET-MAD (110 atoms): 1,176 s on 16 vCPUs (Intel Xeon).", "rev-vdW-DF2 search for a saddle and its ends in our DFT code, with the learned potential PET-MAD choosing the steps (110 atoms): 1,254 s on 16 vCPUs (Intel Xeon).", "r²SCAN+rVV10 single point on a slab in our DFT code, with a search for lower electronic states, 2 runs (93 to 110 atoms): 181 to 434 s each on 16 vCPUs (AMD EPYC, Intel Xeon).", "optB88-vdW single point on a slab in our DFT code, with a search for lower electronic states, 2 runs (93 to 110 atoms): 59 to 179 s each on 16 vCPUs (AMD EPYC, Intel Xeon).", "RPBE single point on a slab in our DFT code, with a search for lower electronic states, 2 runs (93 to 110 atoms): 44 to 47 s each on 16 vCPUs (AMD EPYC).", "rev-vdW-DF2 force constants of an adsorbate by finite differences in our DFT code, 3 runs (110 atoms): 673 to 1,405 s each on 16 vCPUs (AMD EPYC, Intel Xeon)."]}